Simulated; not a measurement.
{"formula": "MnRhPtZn", "space_group": "F-43m", "property": "Bader charges", "method": {"name": "r²SCAN, with Bader's analysis of the density", "program": "our DFT code", "known_error": "In our tests on over 100 crystals, our DFT code's and VASP's mean charges of an element differed by 0.01 e in the median, and by about 0.3 e at most, in perchlorates, where our DFT code's match a calculation with all the electrons."}, "notes": ["A Bader charge is not an oxidation state: in a salt it's usually smaller, and in an alloy it also counts how the atoms share the space.", "Our own script averages the atoms' charges, and gives any maximum of the density on a bond between two like atoms of a non-metal or metalloid to those atoms.", "Electrons between the atoms, as in an electride, count as an atom's unless the density has a maximum there.", "The values leave out spin–orbit coupling.", "The remaining notes are on the crystal's structure and ground state.", "r²SCAN can give a metal moments that are too large, or that the real one lacks, and can choose the wrong order."], "caution": "The crystal's structure or ground state is in some doubt; see the notes after the results.", "values": {"mean_charges_e": {"Mn": 0.96, "Rh": -0.5, "Pt": -0.99, "Zn": 0.53}, "mean_basin_volumes_Å3": {"Mn": 9.9, "Rh": 16.5, "Pt": 19.2, "Zn": 10.4}}, "structure": {"cell": {"a": 6.074}, "sites": [["Mn", "4a", 0, 0, 0], ["Rh", "4c", 0.25, 0.25, 0.25], ["Pt", "4d", 0.75, 0.75, 0.75], ["Zn", "4b", 0.5, 0.5, 0.5]], "relaxed_in": "r²SCAN", "starting_structure": "a calculated one from the Open Quantum Materials Database"}, "ground_state": {"method": "r²SCAN", "program": "our DFT code", "energy_above_hull_meV_per_atom": 14, "magnetic_order": "antiferromagnetic"}, "notes_on_the_results": {"notes": ["The remaining notes are on the crystal's structure and ground state.", "In its magnetic order, a distortion shifts atoms by up to 0.02 Å, which is averaged out in the structure that is given."]}, "run_times": {"this_property": ["Our DFT code, r²SCAN single point with Bader charges (16 atoms, 1,024 k-points, spin-polarised): 75 s on 16 vCPUs (AMD EPYC)."]}}